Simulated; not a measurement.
{"formula": "NbV6Mo2", "space_group": "C2/m", "property": "magnetic moments under pressure", "method": {"name": "r²SCAN, from cells of slightly less and more volume with the shape and atoms relaxed, at 0 K", "program": "dft", "known_error": "In our tests of r²SCAN on three strongly magnetic metals, the net moment's fall with pressure was within 12% of the measured one in two of them, but three times too small in YFe₂, and in 29 crystals whose d ln m/d ln V was 1 or more, another meta-GGA found no magnetic order in half, and typically differed by a factor of two in the rest."}, "caution": "The crystal's structure or ground state is in some doubt; see the notes after the results.", "values": {"log_moment_slope_with_log_volume": null, "hydrostatic_bulk_modulus_GPa": 188}, "structure": {"cell": {"a": 9.637, "b": 3.065, "c": 9.173, "beta": 107.76}, "sites": [["Nb", "2a", 0, 0, 0], ["V", "4i", 0.0092, 0, 0.3408], ["V", "4i", 0.3322, 0, 0.12], ["V", "4i", 0.3367, 0, 0.4427], ["Mo", "4i", 0.3246, 0, 0.7688]], "relaxed_in": "r²SCAN", "starting_structure": "a calculated one from the Alexandria database"}, "ground_state": {"method": "r²SCAN", "program": "dft", "energy_above_hull_meV_per_atom": 43, "magnetic_order": "ferromagnetic", "kind_of_order_is_decided_in_this_method": false}, "notes_on_the_results": {"notes": ["With 2% less and more volume (steps of 0.02 in ln V), and the shape and atoms relaxed, in the same magnetic order, the pressure changes by +3.92 and −3.61 GPa, which is a bulk modulus of 188 GPa. Each 1% of volume changes a by 0.42%, b by 0.35% and c by 0.31%, and the angles too.", "The moments are lost when squeezed, so no slope is given. From the squeezed cell to the stretched one, the integral of the spin density's size is 0.000, 0.201 and 0.285 μB per atom.", "The remaining notes are on the crystal's structure and ground state.", "The magnetic order is undecided, since the lowest states are too close to rank with confidence. DFT often gives a metal weak moments that the real one lacks, so this one's may not be real."]}, "run_times": {"this_property": ["r²SCAN relaxation in a fixed cell, 11 runs (9 atoms, 800 k-points, spin-polarised): from 20 s (1 step) to 2.0 min (4 steps) on 16 vCPUs, summing to 13 min."]}}